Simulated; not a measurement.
{"formula": "CaPd2Sb", "space_group": "Pnma", "property": "optical response and colour of a metal", "method": {"name": "r²SCAN", "program": "dft", "known_error": "In our tests on 21 metals, its reflectance near 633 nm missed the measured one by 4 percentage points in the median, but by 19 to 28 in copper, TiN and AuAl₂, and in an earlier test by 38 in VN."}, "notes": ["The spectrum is that of independent particles, without local fields or spin–orbit coupling. The free electrons' damping isn't calculated, but taken as 0.1 eV. The transitions between bands are smeared by 0.1 eV, and their lifetimes, which would smooth peaks and dips, are left out.", "A reflectance is a flat surface's at normal incidence, and the colour is that of its mirror reflection in daylight. They and ε are means over polarisations. The film is free-standing and has that mean ε, and the sunlight is AM1.5G. The sphere is far smaller than the wavelength, and a value for a range is a mean over photon energy.", "The lowest plasmon is taken as the first energy at which ε₁ rises through zero with an ε₂ under 2, or under 5 if that zero is sharp. The strongest peak of energy loss can lie far higher. Over 8 eV ε₁ often grazes zero, so the plasmon can be many eV wide, and another zero could have counted. Its energy hasn't been tested against measurement."], "caution": "The crystal's structure or ground state is in some doubt; see the notes after the results.", "structure": {"cell": {"a": 7.626, "b": 7.204, "c": 6.131}, "sites": [["Ca", "4c", 0.0227, 0.25, 0.1606], ["Pd", "8d", 0.1751, 0.0513, 0.5737], ["Sb", "4c", 0.3742, 0.25, 0.8386]], "relaxed_in": "r²SCAN", "starting_structure": "a calculated one from the Alexandria database"}, "values": {"unscreened_plasma_energy_of_free_electrons_eV": 2.48, "least_unscreened_plasma_energy_over_polarisations_eV": 1.96, "polarisation_of_plasmon_and_onset": "along b", "lowest_plasmon_eV": 11.86, "interband_onset_eV": null, "reflectance_percent": {"450 nm": 48, "550 nm": 51, "633 nm": 50, "650 nm": 50}, "permittivity_at_633_nm": {"ε1": 6.0, "ε2": 19}, "interband_ε2": {"0.5 eV": 16, "0.75 eV": 21, "1 eV": 20, "1.25 eV": 17, "1.5 eV": 17, "2 eV": 19, "3 eV": 11, "5 eV": 5.4}, "colour_CIELAB": {"L*": 76, "a*": -2, "b*": 3, "C*": 3}, "sunlight_absorbed_by_an_opaque_piece_percent": 52, "daylight_through_a_10_nm_film_percent": 25, "width_of_hyperbolic_range_eV": 0.0, "absorption_of_a_small_sphere_in_water_um2_per_um3": {"400 to 700 nm": 17, "700 to 1350 nm": 5.6}, "mean_interband_ε2_from_800_to_2500_nm": 18}, "ground_state": {"method": "r²SCAN", "program": "dft", "energy_above_hull_meV_per_atom": 0, "magnetic_order": "none"}, "notes_on_the_results": {"notes": ["The free electrons' plasma energy is 2.48 eV (2.0 along a, 3.1 along b and 2.2 along c). The plasmon is given for light polarised along b, where the crystal conducts best. That polarisation's ε₁ first rises through zero at 0.76 eV, but with an ε₂ of 23 that is too damped to count as a plasmon. The lowest zero that is sharp, or has little loss, is the plasmon at 11.86 eV.", "For light polarised along b, the ε₂ of the transitions between bands is already over 1 at 0.3 eV, the lowest energy that is looked at, so no onset is given. A clear window, in which it stays under 1 just above the plasmon, is looked for only where the plasmon lies under 5 eV.", "At 633 nm, depending on the polarisation, it reflects 47% along a, 52% along b and 50% along c, a contrast of 5 points.", "The absorption of a small sphere of it in water has no strong, clear peak between 0.5 and 5 eV, but rises to 65 μm² per μm³ by 5 eV. The sphere's plasmon needs ε₁ near −3.5 and a small ε₂.", "From 3.28 eV to 5.12 eV, ε₁ is negative for one polarisation and positive for another, and that is the widest of several such stretches. But to count as hyperbolic it has to be larger in size than ε₂ in both, and no such range is 0.05 eV wide. Within that stretch it comes nearest at 4.16 eV, where ε is 0.67 + 6.9i along a, −1.3 + 5.1i along b and 1.7 + 6.5i along c.", "The remaining notes are on the crystal's structure and ground state.", "Learned potentials relaxed some other structures of this formula and put them higher, and DFT didn't calculate them, so one may still be lower."]}, "run_times": {"this_property": ["r²SCAN single point with independent-particle optics (16 atoms, 180 k-points, 90-point k-mesh for the optics, 280 bands, k·p interpolation between the k-points): 7.8 min on 4 vCPUs (Intel Xeon)."]}}